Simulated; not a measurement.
{"series": "Ions by the loss of Me from InMeₙ(PH3), in the gas", "what_changes": "the number of Me ligands, n", "about": "These values are gathered from the members' own records, and the series may have further members that aren't given here. A pair of members is compared in the methods that have both. The methods disagree on it if two put it in opposite orders, each by more than any stated margin, and it's otherwise too close to tell if one is within that margin. Signs are counted likewise. A percentage is null where the mean size is within the margin. Agreement between methods doesn't show that they're right.", "quantities": [{"quantity": "the threshold at 0 K of dissociative attachment, with the electron on what is lost, in eV"}, {"quantity": "the threshold at 0 K of dissociative ionisation, in eV", "methods_and_checks": ["A threshold is the least energy that an electron has to bring for the parts at rest, with no barrier or resonance calculated, and a negative one means that the step gives out energy. Single points in PySCF, in a triple-zeta basis with diffuse functions (quadruple zeta for CCSD(T)), on ωB97X-D3(BJ) structures, with a shared spin–orbit shift and, unless the value is vertical, zero-point energy. A member may never have been made. Each ion has the lowest form that any start reached. Other isomers weren't searched for, and may lie lower. The check that follows covers only the members that are marked as within it. On 16 measured thresholds of dissociative ionisation (of halomethanes, three hydrides and three carbonyls), ωB97M-V is off by a mean of 0.25 eV (2.1%), which passes the limit of 3% that was set beforehand, as do its trends."], "members": [{"member": "e⁻ + InMe(PH3) → In(PH3)⁺ + CH3 + 2 e⁻", "ωB97M-V": 7.49, "PBE0-D3(BJ)": 7.37, "r²SCAN-D4": 7.34, "B2GP-PLYP-D3(BJ)": 7.33, "CCSD(T)": 7.46}, {"member": "e⁻ + InMe2(PH3) → InMe(PH3)⁺ + CH3 + 2 e⁻", "ωB97M-V": 8.05, "PBE0-D3(BJ)": 7.91, "r²SCAN-D4": 7.83, "B2GP-PLYP-D3(BJ)": 7.86, "CCSD(T)": 8.04}, {"member": "e⁻ + InMe3(PH3) → InMe2(PH3)⁺ + CH3 + 2 e⁻", "ωB97M-V": 8.05, "PBE0-D3(BJ)": 7.88, "r²SCAN-D4": 7.79, "B2GP-PLYP-D3(BJ)": 7.91, "CCSD(T)": 8.06}], "agreement": {"margin": 0.05, "all methods": {"on_each_member's_sign": {"agree": 3, "disagree": 0}, "on_each_pair's_order": {"agree": 2, "disagree": 0, "too_close_to_tell": 1}}, "PBE0-D3(BJ) against ωB97M-V": {"on_each_member's_sign": {"agree": 3, "disagree": 0}, "on_each_pair's_order": {"agree": 2, "disagree": 0, "too_close_to_tell": 1}, "mean_difference": -0.143, "mean_absolute_difference_as_percent_of_the_mean_size": 1.8, "mean_absolute_difference_in_changes_between_members_as_percent_of_their_mean_size": 8.9}, "r²SCAN-D4 against ωB97M-V": {"on_each_member's_sign": {"agree": 3, "disagree": 0}, "on_each_pair's_order": {"agree": 2, "disagree": 0, "too_close_to_tell": 1}, "mean_difference": -0.21, "mean_absolute_difference_as_percent_of_the_mean_size": 2.7, "mean_absolute_difference_in_changes_between_members_as_percent_of_their_mean_size": 19.6}, "B2GP-PLYP-D3(BJ) against ωB97M-V": {"on_each_member's_sign": {"agree": 3, "disagree": 0}, "on_each_pair's_order": {"agree": 2, "disagree": 0, "too_close_to_tell": 1}, "mean_difference": -0.163, "mean_absolute_difference_as_percent_of_the_mean_size": 2.1, "mean_absolute_difference_in_changes_between_members_as_percent_of_their_mean_size": 8.9}, "CCSD(T) against ωB97M-V": {"on_each_member's_sign": {"agree": 3, "disagree": 0}, "on_each_pair's_order": {"agree": 2, "disagree": 0, "too_close_to_tell": 1}, "mean_difference": -0.01, "mean_absolute_difference_as_percent_of_the_mean_size": 0.2, "mean_absolute_difference_in_changes_between_members_as_percent_of_their_mean_size": 7.1}}}, {"quantity": "the threshold at 0 K of dissociative attachment, with the electron on what remains, in eV"}]}